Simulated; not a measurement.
{"formula": "InNbO4", "space_group": "Pnc2", "property": "elastic stiffness", "method": {"name": "r²SCAN, from the stresses under strains of about 1% with the atoms relaxed, at 0 K", "program": "our DFT code", "known_error": "In our tests of r²SCAN on semiconductors and insulators without moments, the bulk modulus was typically 6% from the measured one (167 crystals), and the shear modulus 4%, mostly too high (57)."}, "notes": ["The constants are the independent ones, in Voigt's notation, with x along a and y in the plane of a and b.", "The first three moduli are a polycrystal's, as Hill's means of Reuss's and Voigt's bounds, and they give the sound speeds and the Debye temperature. The hydrostatic bulk modulus is a single crystal's, in the limit of zero pressure. The minimum conductivity is Cahill's estimate of what vibrations alone would carry in the same solid fully disordered, at high temperature, and isn't the crystal's.", "An elastically stable crystal can still have unstable vibrations.", "The remaining notes are on the crystal's structure and ground state.", "In a wide-gap oxide of Ti, V, Nb, Ta, Mo or W, the gap in r²SCAN is typically 0 to 15% below the measured edge of absorption, by our tests."], "caution": "The crystal's structure or ground state is in some doubt; see the notes after the results.", "values": {"bulk_modulus_GPa": 166, "shear_modulus_GPa": 64.8, "young_modulus_GPa": 172, "poisson_ratio": 0.33, "elastically_stable": true, "elastic_constants_GPa": {"C11": 282, "C12": 150, "C13": 95.4, "C22": 260, "C23": 135, "C33": 213, "C44": 60.4, "C55": 56.6, "C66": 92.0}, "density_g_per_cm3": 6.19, "hydrostatic_bulk_modulus_GPa": 163, "bulk_modulus_bounds_GPa": [163, 168], "shear_modulus_bounds_GPa": [62.8, 66.8], "universal_anisotropy_index": 0.35, "bulk_over_shear_modulus": 2.55, "young_moduli_along_x_y_z_GPa": [194, 141, 141], "linear_compressibilities_along_x_y_z_per_TPa": [1.88, 1.14, 3.12], "longitudinal_sound_speed_km_per_s": 6.38, "transverse_sound_speed_km_per_s": 3.24, "mean_sound_speed_km_per_s": 3.63, "debye_temperature_K": 470, "minimum_lattice_thermal_conductivity_W_per_m_K": 1.4}, "measured": ["Measured on InNbO4 (P2/c): bulk modulus 179 GPa (powder, synchrotron X-ray diffraction under pressure).", "Measured on InNbO4 (wolframite, P2/c): bulk modulus 179 GPa."], "structure": {"cell": {"a": 5.2, "b": 4.831, "c": 5.808}, "sites": [["In", "2a", 0, 0, 0], ["Nb", "2b", 0.5, 0, 0.3729], ["O", "4c", 0.1947, 0.2097, 0.2873], ["O", "4c", 0.3434, 0.7424, 0.5695]], "relaxed_in": "r²SCAN", "starting_structure": "a guess, made by putting other elements into a known structure and scaling its cell"}, "ground_state": {"method": "r²SCAN", "program": "our DFT code", "energy_above_hull_meV_per_atom": 24, "magnetic_order": "none"}, "repeats": [{"of": "small strains", "report": ["VASP relaxed and strained the crystal again, in r²SCAN.", "Elastic constants in GPa (atoms relaxed under strains of about 1%, x along a and y in the plane of a and b): C₁₁ = 282, C₁₂ = 149, C₁₃ = 95.4, C₂₂ = 260, C₂₃ = 135, C₃₃ = 214, C₄₄ = 60.6, C₅₅ = 57.0, C₆₆ = 92.0.", "A polycrystal, by Hill's mean: bulk modulus 166 GPa, shear modulus 64.9 GPa, Young's modulus 172 GPa, Poisson's ratio 0.33."], "run_times": {"this_calculation": ["The learned potential PET-OMat, finite-difference Hessian to precondition DFT's relaxation, 7 runs (12 atoms): 9 to 10 s each on 4 vCPUs, summing to 68 s."]}}], "notes_on_the_results": {"notes": ["The remaining notes are on the crystal's structure and ground state.", "The crystal lies 24 meV per atom above another structure of this formula, a measured one (COD 1524100) in space group P2/c."]}, "run_times": {"this_property": ["Our DFT code, r²SCAN relaxation in a fixed cell for the elastic constants, 6 runs (12 atoms, 128 k-points): from 12 s (5 steps) to 16 s (6 steps) on 16 vCPUs (AMD EPYC), summing to 85 s.", "Our DFT code, r²SCAN relaxation in a fixed cell for the elastic constants (12 atoms, 128 k-points, 2 steps): 18 s on 4 vCPUs (AMD EPYC).", "Together these used 24 vCPU-minutes."]}}